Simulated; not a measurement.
{"formula": "GdZnIn", "space_group": "P6_3/mmc", "property": "magnetic ground state among collinear orders", "method": {"name": "r²SCAN", "program": "dft", "known_error": "On compounds whose moments are Gd's in our tests, it told rightly whether a magnet has a net moment or is an antiferromagnet in 74 of 88, and gave a net moment to 14 of the 68 antiferromagnets. Its competing phases and elements may have used one too. Put on one zero, their energies agreed within 0.13 meV per atom in nine of ten, but about one magnetic run in fifty ended in another state."}, "notes": ["The moments are spins alone, and a site's is that within a sphere whose radius is about 0.4 of its atom's shortest bond.", "A real form can lie above another if it is made at high pressure or temperature. DFT can also misrank two forms, as r²SCAN puts rutile above anatase, and hcp Co above bcc.", "r²SCAN can choose the wrong magnetic order in a metal."], "caution": "Some of these results are doubtful; see the notes after them.", "structure": {"cell": {"a": 4.678, "c": 7.257}, "sites": [["Gd", "2a", 0, 0, 0], ["Zn", "2c", "1/3", "2/3", 0.25], ["In", "2d", "1/3", "2/3", 0.75]], "relaxed_in": "r²SCAN", "starting_structure": "a calculated one from the Materials Project"}, "values": {"magnetic_order": "ferromagnetic", "kind_of_order_is_decided_in_this_method": true, "net_moment_μB_per_formula_unit": 7.54, "magnetisation_T": 1.28, "site_moments_μB": {"Gd": 7.28}, "spin_polarisation_at_fermi_level_percent": -1, "list_of_orders": [{"order": "parallel spins", "energy_meV_per_magnetic_atom": 0}, {"order": "spins opposed in none of the Gd–Gd pairs at 3.61 Å and 1/3 at 4.69 Å", "energy_meV_per_magnetic_atom": 5.8}, {"order": "spins opposed in none of the Gd–Gd pairs at 3.61 Å and 2/3 at 4.69 Å", "energy_meV_per_magnetic_atom": 17.6}, {"order": "spins opposed in half of the Gd–Gd pairs at 3.61 Å and none at 4.69 Å", "energy_meV_per_magnetic_atom": 50}, {"order": "spins opposed in all of the Gd–Gd pairs at 3.61 Å and 2/3 at 4.69 Å", "energy_meV_per_magnetic_atom": 79}]}, "ground_state": {"method": "r²SCAN", "program": "dft", "energy_above_hull_meV_per_atom": 30}, "notes_on_the_results": {"notes": ["By their coarse meshes of k-points, the list's energies can be several meV off.", "The polarisation is averaged over about 0.1 eV, and is negative since it favours the minority spin.", "The crystal lies 30 meV per atom above another structure of this formula, one from OQMD in space group P6_3mc.", "This is the lowest state found from seven collinear starts. The list's distances and energies, per Gd, are from rougher runs with fewer k-points, on the structure relaxed from parallel spins. With the two compared states relaxed and with the full k-points, the best other state of short period lies 16.2 meV per Gd higher. An order that turns over less often, as with two layers up and two down, lies closer to parallel spins, at +7.8 meV per Gd with the full k-points, but isn't counted as the best other state. The list leaves out further states, from +55 up."]}}